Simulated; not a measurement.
{"formula": "Na4P2Se6", "space_group": "Cmce", "property": "spin–orbit splittings at the band edges", "method": {"name": "r²SCAN with spin–orbit coupling", "program": "dft", "known_error": "In our tests on 11 semiconductors with no atom heavier than tellurium, r²SCAN's split-off energies were typically 5% under the measured ones (in Carrier and Wei, arXiv:cond-mat/0403409), while its gaps are usually too narrow, and its spin splittings have had only one test against measurement (Sakano et al., arXiv:1205.3005)."}, "notes": ["The bands, and so the gap, were made self-consistent with spin–orbit coupling, with no atom moved.", "The crystal has an inversion, which with time reversal keeps every level twofold, so no band's spins are split.", "Coordinates of k are in the reciprocal axes of the conventional cell.", "The remaining notes are on the crystal's structure and ground state.", "The gap in r²SCAN+rVV10 is typically 20 to 30% too narrow, by our tests."], "structure": {"cell": {"a": 11.705, "b": 13.168, "c": 7.952}, "sites": [["Na", "8e", 0.25, 0.0277, 0.25], ["Na", "8f", 0, 0.1849, 0.6541], ["P", "8f", 0, 0.0792, 0.0528], ["Se", "8f", 0, 0.0548, 0.3255], ["Se", "16g", 0.1549, 0.1551, 0.964]], "relaxed_in": "r²SCAN+rVV10", "starting_structure": "a calculated one from the Materials Project"}, "values": {"r²SCAN_gap_without_the_coupling_eV": 2.34, "r²SCAN_gap_with_the_coupling_eV": 2.31, "valence_top_at": "Γ", "conduction_bottom_at": "near k = (0, 1, 0.33)", "valence_spin_splitting_meV": 0, "valence_spin_splitting_coefficient_α_eV_Å": 0, "conduction_spin_splitting_meV": 0, "conduction_spin_splitting_coefficient_α_eV_Å": 0}, "ground_state": {"method": "r²SCAN+rVV10", "program": "dft", "energy_above_hull_meV_per_atom": 0, "magnetic_order": "none"}, "notes_on_the_results": {"notes": ["Without the coupling, neither edge is a threefold level that lies clear of the other bands, so no split-off energy is given."]}, "run_times": {"this_property": ["r²SCAN single point, 2 runs (24 atoms): 18 s (3×3×3 k-mesh) and 48 s (105 k-points) on 4 vCPUs (Intel Xeon).", "r²SCAN single point with band energies (24 atoms, 3×3×3 k-mesh, bands at 36 k-points): 28 s on 4 vCPUs (AMD EPYC 9R45).", "r²SCAN single point with band energies, 2 runs (24 atoms, 3×3×3 k-mesh): 8 s (bands at 15 k-points) and 19 s (bands at 23 k-points) on 16 vCPUs (AMD EPYC).", "r²SCAN+SOC single point with band energies (24 atoms, 3×3×3 k-mesh, with a search for the band edges over many further k-points): 32 s on 16 vCPUs (AMD EPYC).", "Together these used 22 vCPU-minutes."]}}